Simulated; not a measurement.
{"series": "Ions by the loss of OH from TiF(OH)ₙ, in the gas", "what_changes": "the number of OH ligands, n", "about": "These values are gathered from the members' own records, and the series may have further members that aren't given here. A pair of members is compared in the methods that have both. The methods disagree on it if two put it in opposite orders, each by more than any stated margin, and it's otherwise too close to tell if one is within that margin. Signs are counted likewise. A percentage is null where the mean size is within the margin. Agreement between methods doesn't show that they're right.", "quantities": [{"quantity": "the threshold at 0 K of dissociative attachment, with the electron on what is lost, in eV", "methods_and_checks": ["A threshold is the least energy that an electron has to bring for the parts at rest, with no barrier or resonance calculated, and a negative one means that the step gives out energy. Single points in PySCF, in a triple-zeta basis with diffuse functions (quadruple zeta for CCSD(T)), on ωB97X-D3(BJ) structures, with a shared spin–orbit shift and, unless the value is vertical, zero-point energy. A member may never have been made. Each ion has the lowest form that any start reached. Other isomers weren't searched for, and may lie lower. Thresholds of attachment aren't checked against measurements."], "members": [{"member": "e⁻ + TiF(OH) → TiF + OH⁻", "ωB97M-V": 3.49, "PBE0-D3(BJ)": 3.5, "r²SCAN-D4": 3.56, "B2GP-PLYP-D3(BJ)": 3.57, "CCSD(T)": 3.67}, {"member": "e⁻ + TiF(OH)2 → TiF(OH) + OH⁻", "ωB97M-V": 3.4, "PBE0-D3(BJ)": 3.44, "r²SCAN-D4": 3.54, "B2GP-PLYP-D3(BJ)": 3.39, "CCSD(T)": 3.53}, {"member": "e⁻ + TiF(OH)3 → TiF(OH)2 + OH⁻", "ωB97M-V": 2.66, "PBE0-D3(BJ)": 2.83, "r²SCAN-D4": 3.09, "B2GP-PLYP-D3(BJ)": 2.8, "CCSD(T)": 2.81}], "agreement": {"margin": 0.05, "all methods": {"on_each_member's_sign": {"agree": 3, "disagree": 0}, "on_each_pair's_order": {"agree": 2, "disagree": 0, "too_close_to_tell": 1}}, "PBE0-D3(BJ) against ωB97M-V": {"on_each_member's_sign": {"agree": 3, "disagree": 0}, "on_each_pair's_order": {"agree": 3, "disagree": 0}, "mean_difference": 0.0733, "mean_absolute_difference_as_percent_of_the_mean_size": 2.3, "mean_absolute_difference_in_changes_between_members_as_percent_of_their_mean_size": 19.3}, "r²SCAN-D4 against ωB97M-V": {"on_each_member's_sign": {"agree": 3, "disagree": 0}, "on_each_pair's_order": {"agree": 2, "disagree": 0, "too_close_to_tell": 1}, "mean_difference": 0.213, "mean_absolute_difference_as_percent_of_the_mean_size": 6.7, "mean_absolute_difference_in_changes_between_members_as_percent_of_their_mean_size": 43.4}, "B2GP-PLYP-D3(BJ) against ωB97M-V": {"on_each_member's_sign": {"agree": 3, "disagree": 0}, "on_each_pair's_order": {"agree": 3, "disagree": 0}, "mean_difference": 0.07, "mean_absolute_difference_as_percent_of_the_mean_size": 2.4, "mean_absolute_difference_in_changes_between_members_as_percent_of_their_mean_size": 18.1}, "CCSD(T) against ωB97M-V": {"on_each_member's_sign": {"agree": 3, "disagree": 0}, "on_each_pair's_order": {"agree": 3, "disagree": 0}, "mean_difference": 0.153, "mean_absolute_difference_as_percent_of_the_mean_size": 4.8, "mean_absolute_difference_in_changes_between_members_as_percent_of_their_mean_size": 6.0}}}, {"quantity": "the threshold at 0 K of dissociative ionisation, in eV", "methods_and_checks": ["A threshold is the least energy that an electron has to bring for the parts at rest, with no barrier or resonance calculated, and a negative one means that the step gives out energy. Single points in PySCF, in a triple-zeta basis with diffuse functions (quadruple zeta for CCSD(T)), on ωB97X-D3(BJ) structures, with a shared spin–orbit shift and, unless the value is vertical, zero-point energy. A member may never have been made. Each ion has the lowest form that any start reached. Other isomers weren't searched for, and may lie lower. The check that follows covers only the members that are marked as within it. On 16 measured thresholds of dissociative ionisation (of halomethanes, three hydrides and three carbonyls), ωB97M-V is off by a mean of 0.25 eV (2.1%), which passes the limit of 3% that was set beforehand, as do its trends."], "members": [{"member": "e⁻ + TiF(OH) → TiF⁺ + OH + 2 e⁻", "note": "ωB97M-V is 0.36 eV from CCSD(T) for this value, so the main value is unsure.", "ωB97M-V": 12.02, "PBE0-D3(BJ)": 12.08, "r²SCAN-D4": 12.31, "B2GP-PLYP-D3(BJ)": 12.2, "CCSD(T)": 12.37}, {"member": "e⁻ + TiF(OH)2 → TiF(OH)⁺ + OH + 2 e⁻", "ωB97M-V": 12.36, "PBE0-D3(BJ)": 12.31, "r²SCAN-D4": 12.45, "B2GP-PLYP-D3(BJ)": 12.44, "CCSD(T)": 12.62}, {"member": "e⁻ + TiF(OH)3 → TiF(OH)2⁺ + OH + 2 e⁻", "ωB97M-V": 12.43, "PBE0-D3(BJ)": 12.34, "r²SCAN-D4": 12.39, "B2GP-PLYP-D3(BJ)": 12.43, "CCSD(T)": 12.56}], "agreement": {"margin": 0.05, "all methods": {"on_each_member's_sign": {"agree": 3, "disagree": 0}, "on_each_pair's_order": {"agree": 2, "disagree": 1}}, "PBE0-D3(BJ) against ωB97M-V": {"on_each_member's_sign": {"agree": 3, "disagree": 0}, "on_each_pair's_order": {"agree": 2, "disagree": 0, "too_close_to_tell": 1}, "mean_difference": -0.0267, "mean_absolute_difference_as_percent_of_the_mean_size": 0.5, "mean_absolute_difference_in_changes_between_members_as_percent_of_their_mean_size": 36.6}, "r²SCAN-D4 against ωB97M-V": {"on_each_member's_sign": {"agree": 3, "disagree": 0}, "on_each_pair's_order": {"agree": 2, "disagree": 1}, "mean_difference": 0.113, "mean_absolute_difference_as_percent_of_the_mean_size": 1.1, "mean_absolute_difference_in_changes_between_members_as_percent_of_their_mean_size": 80.5}, "B2GP-PLYP-D3(BJ) against ωB97M-V": {"on_each_member's_sign": {"agree": 3, "disagree": 0}, "on_each_pair's_order": {"agree": 2, "disagree": 0, "too_close_to_tell": 1}, "mean_difference": 0.0867, "mean_absolute_difference_as_percent_of_the_mean_size": 0.7, "mean_absolute_difference_in_changes_between_members_as_percent_of_their_mean_size": 43.9}, "CCSD(T) against ωB97M-V": {"on_each_member's_sign": {"agree": 3, "disagree": 0}, "on_each_pair's_order": {"agree": 2, "disagree": 1}, "mean_difference": 0.247, "mean_absolute_difference_as_percent_of_the_mean_size": 2.0, "mean_absolute_difference_in_changes_between_members_as_percent_of_their_mean_size": 53.7}}}, {"quantity": "the threshold at 0 K of dissociative attachment, with the electron on what remains, in eV", "methods_and_checks": ["A threshold is the least energy that an electron has to bring for the parts at rest, with no barrier or resonance calculated, and a negative one means that the step gives out energy. Single points in PySCF, in a triple-zeta basis with diffuse functions (quadruple zeta for CCSD(T)), on ωB97X-D3(BJ) structures, with a shared spin–orbit shift and, unless the value is vertical, zero-point energy. A member may never have been made. Each ion has the lowest form that any start reached. Other isomers weren't searched for, and may lie lower. Thresholds of attachment aren't checked against measurements."], "members": [{"member": "e⁻ + TiF(OH) → TiF⁻ + OH", "ωB97M-V": 4.23, "PBE0-D3(BJ)": 4.27, "r²SCAN-D4": 4.45, "B2GP-PLYP-D3(BJ)": 4.39, "CCSD(T)": 4.36}, {"member": "e⁻ + TiF(OH)2 → TiF(OH)⁻ + OH", "note": "In the reference determinant of B2GP-PLYP-D3(BJ), TiF(OH)⁻ is a mixture of spins (⟨S²⟩ is 1.01, against 0.75 for a pure doublet), which makes B2GP-PLYP-D3(BJ) less sure.", "ωB97M-V": 4.34, "PBE0-D3(BJ)": 4.46, "r²SCAN-D4": 4.63, "B2GP-PLYP-D3(BJ)": 4.51, "CCSD(T)": 4.52}, {"member": "e⁻ + TiF(OH)3 → TiF(OH)2⁻ + OH", "note": "In the reference determinant of CCSD(T), TiF(OH)2⁻ is a mixture of spins (⟨S²⟩ is 0.47, against 0.00 for a pure singlet), which makes CCSD(T) less sure.", "ωB97M-V": 3.96, "PBE0-D3(BJ)": 4.11, "r²SCAN-D4": 4.36, "B2GP-PLYP-D3(BJ)": 4.2, "CCSD(T)": 4.18}], "agreement": {"margin": 0.05, "all methods": {"on_each_member's_sign": {"agree": 3, "disagree": 0}, "on_each_pair's_order": {"agree": 3, "disagree": 0}}, "PBE0-D3(BJ) against ωB97M-V": {"on_each_member's_sign": {"agree": 3, "disagree": 0}, "on_each_pair's_order": {"agree": 3, "disagree": 0}, "mean_difference": 0.103, "mean_absolute_difference_as_percent_of_the_mean_size": 2.5, "mean_absolute_difference_in_changes_between_members_as_percent_of_their_mean_size": 28.9}, "r²SCAN-D4 against ωB97M-V": {"on_each_member's_sign": {"agree": 3, "disagree": 0}, "on_each_pair's_order": {"agree": 3, "disagree": 0}, "mean_difference": 0.303, "mean_absolute_difference_as_percent_of_the_mean_size": 7.3, "mean_absolute_difference_in_changes_between_members_as_percent_of_their_mean_size": 47.4}, "B2GP-PLYP-D3(BJ) against ωB97M-V": {"on_each_member's_sign": {"agree": 3, "disagree": 0}, "on_each_pair's_order": {"agree": 3, "disagree": 0}, "mean_difference": 0.19, "mean_absolute_difference_as_percent_of_the_mean_size": 4.5, "mean_absolute_difference_in_changes_between_members_as_percent_of_their_mean_size": 21.1}, "CCSD(T) against ωB97M-V": {"on_each_member's_sign": {"agree": 3, "disagree": 0}, "on_each_pair's_order": {"agree": 3, "disagree": 0}, "mean_difference": 0.177, "mean_absolute_difference_as_percent_of_the_mean_size": 4.2, "mean_absolute_difference_in_changes_between_members_as_percent_of_their_mean_size": 23.7}}}]}